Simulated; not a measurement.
{"formula": "C5H6BrNO4S", "space_group": "P2_1/c", "property": "refractive index and optical absorption", "method": {"name": "r²SCAN+rVV10 by independent particles, moved to HSE06's gap, without excitons, local fields, phonons or spin–orbit coupling", "program": "dft", "known_error": "In our tests on three crystals of molecules or rare-gas atoms the refractive index was 6 to 9% too high, partly because their relaxed cells are denser than the measured ones."}, "notes": ["Local fields, which are strong in a molecule or a molecular ion, would lower the index most along its bonds, and can halve the birefringence, though they hardly changed a carbonate's.", "The onsets rest on HSE06's gap, which is too narrow in such crystals, and leave out excitons, which lower a real edge and so take back much of that error, or reverse it. In our two tests, that gap lay 0.3 and 0.4 eV above the measured edge of absorption.", "Coordinates of k are in the reciprocal axes of the conventional cell.", "The remaining notes are on the crystal's structure and ground state.", "In a crystal of molecules, the gap in r²SCAN+rVV10 was typically 35 to 45% narrower than by G₀W₀ in our tests."], "caution": "Some of these results are doubtful; see the notes after them.", "values": {"refractive_index_at_long_wavelengths": 1.72, "electronic_permittivity": 2.95, "refractive_index_at_589_nm": 1.75, "refractive_index_at_589_nm_by_polarisation": {"at 30° from a": 1.65, "along b": 1.67, "at 55° from c": 1.91}, "birefringence_at_long_wavelengths": 0.236, "birefringence_at_589_nm": 0.264, "abbe_number": 35, "onset_of_direct_absorption_at_1_per_μm_eV": 4.53, "onset_above_band_gap_eV": 0.23, "onset_of_direct_absorption_at_10_per_μm_eV": 5.63, "direct_absorption_at_589_nm_per_μm": 0, "efficiency_of_an_ideal_solar_cell_0.5_μm_thick_by_direct_absorption_percent": 0.0}, "structure": {"cell": {"a": 4.971, "b": 17.816, "c": 9.99, "beta": 114.61}, "sites": [["C", "4e", 0.0188, 0.1, 0.2484], ["C", "4e", 0.0279, 0.2185, 0.3842], ["C", "4e", 0.1467, 0.0281, 0.229], ["C", "4e", 0.1523, 0.1393, 0.3953], ["C", "4e", 0.2059, 0.6376, 0.3528], ["H", "4e", 0.008, 0.0015, 0.1249], ["H", "4e", 0.0419, 0.7323, 0.0288], ["H", "4e", 0.1771, 0.5108, 0.8188], ["H", "4e", 0.1878, 0.2409, 0.8801], ["H", "4e", 0.3666, 0.0385, 0.2324], ["H", "4e", 0.3927, 0.1398, 0.4421], ["O", "4e", 0.1781, 0.5733, 0.0335], ["O", "4e", 0.2529, 0.7152, 0.8774], ["O", "4e", 0.2729, 0.0865, 0.6291], ["O", "4e", 0.4371, 0.2185, 0.2233], ["N", "4e", 0.0764, 0.0953, 0.5069], ["S", "4e", 0.2853, 0.7236, 0.2903], ["Br", "4e", 0.4315, 0.6124, 0.5492]], "relaxed_in": "r²SCAN+rVV10", "starting_structure": "a measured one from the Crystallography Open Database"}, "ground_state": {"method": "r²SCAN+rVV10", "program": "dft", "energy_above_hull_meV_per_atom": 467, "magnetic_order": "none"}, "notes_on_the_results": {"notes": ["Every transition is moved up by 1.15 eV, which makes the least direct gap 4.32 eV, as in HSE06. That is also its band gap, to within 0.02 eV.", "The transition across r²SCAN+rVV10's least direct gap, at a point near k = (0.5, 0, −0.38), is forbidden or nearly so: its Kane energy 2|p|²/m is under 0.01 eV. The first transition at that point whose mean Kane energy is 1 eV or more lies 1.42 eV higher.", "Some polarisation reaches 1 per μm at 4.51 eV, but from 4.83 to 5.15 eV none does, and only at 5.38 eV do they all. The first polarisation lies nearly perpendicular to the ab plane and the last at 27° from c, 60° apart. In between, the strongest absorption falls back to 0.00 per μm, at 4.97 eV.", "Up to 11 eV, the mean ε₂, smoothed by 0.1 eV, has 6 peaks, of which the lowest in energy and the most prominent are 0.14 at 4.7 eV, 4.7 at 5.9 eV, 2.7 at 6.4 eV and 3.7 at 10.5 eV.", "A weaker band lies below the main absorption, and the onset at 1 per μm may be either's.", "The remaining notes are on the crystal's structure and ground state.", "Its volume ends 5% smaller than in the measured structure from which it began. The calculation leaves out thermal and zero-point expansion."]}, "run_times": {"this_property": ["HSE06 single point with band energies (72 atoms, 8 k-points, bands at 6 k-points): 45 s on 32 vCPUs (Intel Xeon).", "r²SCAN+rVV10 single point with independent-particle optics (72 atoms, 24 k-points, 12-point k-mesh for the optics, 322 bands, k·p interpolation between the k-points): 70 s on 16 vCPUs (Intel Xeon).", "r²SCAN+rVV10 single point with independent-particle optics (72 atoms, 24 k-points, 1 k-point for the optics, 104 empty bands): 67 s on 16 vCPUs (Intel Xeon).", "Together these used 61 vCPU-minutes."]}}